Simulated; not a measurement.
{"formula": "Lu5Ni19B6", "space_group": "P6/mmm", "property": "plasma frequency and Fermi velocity", "method": {"name": "r²SCAN", "program": "The DFT code and BoltzTraP2 26.3.1", "known_error": "In our tests on 28 metals, its plasma frequencies missed the measured ones by 13% in the median and were mostly too high, most of all in the magnets Fe and FeSn, at 1.7 and 2.6 times the measured."}, "notes": ["BoltzTraP2 interpolated the bands from 798 irreducible k-points. The sums over the Fermi surface are at 300 K, without spin–orbit coupling. The plasma frequency is Drude's, unscreened. All electrons are taken to have one mean free path λ, which isn't calculated. Correlations that make electrons heavier are left out."], "structure": {"cell": {"a": 4.882, "c": 16.846}, "sites": [["Lu", "1a", 0, 0, 0], ["Lu", "2e", 0, 0, 0.2016], ["Lu", "2e", 0, 0, 0.4036], ["Ni", "3g", 0.5, 0, 0.5], ["Ni", "4h", "1/3", "2/3", 0.2044], ["Ni", "6i", 0.5, 0, 0.0855], ["Ni", "6i", 0.5, 0, 0.3224], ["B", "2c", "1/3", "2/3", 0], ["B", "4h", "1/3", "2/3", 0.4088]], "relaxed_in": "r²SCAN", "starting_structure": "a measured one from the Crystallography Open Database"}, "values": {"plasma_frequency_eV": 3.13, "rms_fermi_velocity_1e5_m_per_s": 3.0, "resistivity_times_mean_free_path_1e-16_ohm_m2": 16.4, "lowest_plasma_frequency_eV": 2.66, "highest_plasma_frequency_eV": 3.91, "resistivity_times_mean_free_path_along_best_axis_1e-16_ohm_m2": 12.0, "resistivity_times_mean_free_path_along_worst_axis_1e-16_ohm_m2": 20.0}, "ground_state": {"method": "r²SCAN", "program": "dft", "energy_above_hull_meV_per_atom": 6, "magnetic_order": "none"}, "notes_on_the_results": {"notes": ["The plasma frequency is 2.66 eV in the ab plane and 3.91 along c, with a root mean square of 3.13. On their own k-mesh, these sums have 0.48 states per eV and atom at the Fermi level.", "The resistivity times λ is 20.0 × 10⁻¹⁶ Ω m² in the ab plane and 12.0 along c, with a harmonic mean of 16.4."]}, "run_times": {"this_property": ["r²SCAN single point with band energies, 12 runs (30 atoms, 192 k-points): from 32 s (bands at 28 k-points) to 2.6 min (bands at 320 k-points) on 16 vCPUs, summing to 15 min.", "BoltzTraP2, band interpolation and Boltzmann transport, 5 runs (30 atoms, 16 bands): from 5 s (28 irreducible k-points) to 17 s (798 irreducible k-points) on 4 vCPUs (AMD EPYC), summing to 42 s.", "Together these used 4.0 vCPU-hours."]}}